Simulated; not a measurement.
{"formula": "Y2Ir5GaB2", "space_group": "P4/mbm", "property": "plasma frequency and Fermi velocity", "method": {"name": "r²SCAN", "program": "The DFT code and BoltzTraP2 26.3.1", "known_error": "In our tests on 28 metals, its plasma frequencies missed the measured ones by 13% in the median and were mostly too high, most of all in the magnets Fe and FeSn, at 1.7 and 2.6 times the measured."}, "notes": ["BoltzTraP2 interpolated the bands from 1280 irreducible k-points. The sums over the Fermi surface are at 300 K, without spin–orbit coupling. The plasma frequency is Drude's, unscreened. All electrons are taken to have one mean free path λ, which isn't calculated. Correlations that make electrons heavier are left out."], "structure": {"cell": {"a": 9.552, "c": 3.141}, "sites": [["Y", "4g", 0.1771, 0.6771, 0], ["Ir", "2c", 0, 0.5, 0.5], ["Ir", "8j", 0.0684, 0.2195, 0.5], ["Ga", "2a", 0, 0, 0], ["B", "4g", 0.3781, 0.8781, 0]], "relaxed_in": "r²SCAN", "starting_structure": "a calculated one from the Alexandria database"}, "values": {"plasma_frequency_eV": 2.16, "rms_fermi_velocity_1e5_m_per_s": 3.37, "resistivity_times_mean_free_path_1e-16_ohm_m2": 39.4, "lowest_plasma_frequency_eV": 1.77, "highest_plasma_frequency_eV": 2.78, "resistivity_times_mean_free_path_along_best_axis_1e-16_ohm_m2": 23.3, "resistivity_times_mean_free_path_along_worst_axis_1e-16_ohm_m2": 59.9}, "ground_state": {"method": "r²SCAN", "program": "dft", "energy_above_hull_meV_per_atom": 15, "magnetic_order": "none"}, "notes_on_the_results": {"notes": ["The plasma frequency is 1.77 eV in the ab plane and 2.78 along c, with a root mean square of 2.16. On their own k-mesh, these sums have 0.23 states per eV and atom at the Fermi level.", "The resistivity times λ is 59.9 × 10⁻¹⁶ Ω m² in the ab plane and 23.3 along c, with a harmonic mean of 39.4."]}, "run_times": {"this_property": ["r²SCAN single point with band energies, 10 runs (20 atoms, 144 k-points): from 10 s (bands at 42 k-points) to 49 s (bands at 640 k-points) on 16 vCPUs, summing to 4.9 min.", "BoltzTraP2, band interpolation and Boltzmann transport, 5 runs (20 atoms, 11 bands): from 3 s (42 irreducible k-points) to 20 s (1,280 irreducible k-points) on 4 vCPUs (AMD EPYC), summing to 35 s.", "Together these used 80 vCPU-minutes."]}}